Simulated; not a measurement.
{"formula": "C22H17P", "space_group": "P2_1", "property": "spin–orbit splittings at the band edges", "method": {"name": "r²SCAN with spin–orbit coupling", "program": "dft", "known_error": "In our tests on 11 semiconductors with no atom heavier than tellurium, r²SCAN's split-off energies were typically 5% under the measured ones (in Carrier and Wei, arXiv:cond-mat/0403409), while its gaps are usually too narrow, and its spin splittings have had only one test against measurement (Sakano et al., arXiv:1205.3005)."}, "notes": ["The bands, and so the gap, were made self-consistent with spin–orbit coupling, with no atom moved.", "Coordinates of k are in the reciprocal axes of the conventional cell."], "caution": "The crystal's structure or ground state is in some doubt; see the notes after the results.", "values": {"r²SCAN_gap_without_the_coupling_eV": 1.97, "r²SCAN_gap_with_the_coupling_eV": 1.97, "valence_top_at": "zone-boundary point k = (0, 0, 0.5)", "conduction_bottom_at": "near k = (0, 0.49, 0.5)", "valence_spin_splitting_meV": 0, "valence_spin_splitting_coefficient_α_eV_Å": "under 0.05", "conduction_spin_splitting_meV": 0}, "structure": {"cell": {"a": 12.01, "b": 5.655, "c": 12.446, "beta": 115.45}, "sites": [["C", "2a", 0.0178, 0, 0.3648], ["C", "2a", 0.027, 0.1976, 0.3054], ["C", "2a", 0.0319, 0.9568, 0.8734], ["C", "2a", 0.0457, 0.7462, 0.8207], ["C", "2a", 0.0971, 0.9951, 0.489], ["C", "2a", 0.1014, 0.9992, 0.9941], ["C", "2a", 0.1329, 0.5809, 0.8933], ["C", "2a", 0.1724, 0.1877, 0.5325], ["C", "2a", 0.1871, 0.833, 0.0644], ["C", "2a", 0.2028, 0.6242, 0.0132], ["C", "2a", 0.2525, 0.2322, 0.6572], ["C", "2a", 0.2607, 0.0686, 0.7456], ["C", "2a", 0.2626, 0.4316, 0.378], ["C", "2a", 0.292, 0.2524, 0.3173], ["C", "2a", 0.321, 0.442, 0.6943], ["C", "2a", 0.335, 0.6359, 0.4113], ["C", "2a", 0.3331, 0.1136, 0.865], ["C", "2a", 0.3921, 0.2771, 0.2903], ["C", "2a", 0.3944, 0.4854, 0.8139], ["C", "2a", 0.401, 0.3223, 0.9001], ["C", "2a", 0.4365, 0.6587, 0.3855], ["C", "2a", 0.4645, 0.4802, 0.3242], ["H", "2a", 0.0342, 0.589, 0.1804], ["H", "2a", 0.0467, 0.3573, 0.6766], ["H", "2a", 0.088, 0.1625, 0.0327], ["H", "2a", 0.0934, 0.849, 0.5438], ["H", "2a", 0.1464, 0.4166, 0.8559], ["H", "2a", 0.2083, 0.9057, 0.721], ["H", "2a", 0.2416, 0.8631, 0.1587], ["H", "2a", 0.2357, 0.0942, 0.2915], ["H", "2a", 0.2694, 0.4939, 0.0676], ["H", "2a", 0.3121, 0.7779, 0.457], ["H", "2a", 0.3152, 0.5737, 0.6287], ["H", "2a", 0.3342, 0.9866, 0.9309], ["H", "2a", 0.4136, 0.1367, 0.2428], ["H", "2a", 0.4447, 0.6507, 0.8401], ["H", "2a", 0.4559, 0.361, 0.9933], ["H", "2a", 0.4575, 1.0004, 0.6973], ["H", "2a", 0.493, 0.8167, 0.413], ["P", "2a", 0.1304, 0.4029, 0.4133]], "relaxed_in": "r²SCAN+rVV10", "starting_structure": "a measured one from the Crystallography Open Database"}, "ground_state": {"method": "r²SCAN+rVV10", "program": "dft", "energy_above_hull_meV_per_atom": 175, "magnetic_order": "none"}, "notes_on_the_results": {"notes": ["Without the coupling, neither edge is a threefold level that lies clear of the other bands, so no split-off energy is given.", "Spins at the valence edge: the band's two branches lie within 1 meV of each other. Near the zone-boundary point k = (0, 0, 0.5) they have no splitting that is linear in k, or one with a coefficient under 0.05 eV Å.", "Spins at the conduction edge: the band's two branches lie within 1 meV of each other. At the zone-boundary point k = (0, 0.5, 0.5) the level is fourfold, or nearly, so no one linear coefficient describes it.", "The remaining notes are on the crystal's structure and ground state.", "In our tests on crystals of molecules, so narrow a gap in r²SCAN+rVV10 was typically 25 to 40% narrower than HSE06's, which may itself be too narrow."]}, "run_times": {"this_property": ["r²SCAN single point, 2 runs (80 atoms): 9 s (12 k-points) and 52 s (63 k-points) on 16 vCPUs.", "r²SCAN single point with band energies, 3 runs (80 atoms, 12 k-points): from 10 s (bands at 10 k-points) to 34 s (bands at 8 k-points) on 16 vCPUs, summing to 74 s.", "r²SCAN+SOC single point with band energies (80 atoms, 12 k-points, with a search for the band edges over many further k-points): 2.5 min on 16 vCPUs (AMD EPYC).", "Together these used 75 vCPU-minutes."]}}